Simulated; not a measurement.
{"formula": "Rb2Cr2O7", "space_group": "P2_1/c", "property": "Bader charges", "method": {"name": "r²SCAN, with Bader's analysis of the density", "program": "our DFT code", "known_error": "In our tests on over 100 crystals, our DFT code's and VASP's mean charges of an element differed by 0.01 e in the median, and by about 0.3 e at most, in perchlorates, where our DFT code's match a calculation with all the electrons."}, "notes": ["Sites are numbered by element in the order of the structure's list, and are given only where an element's atoms differ by 0.05 e or more.", "A Bader charge is not an oxidation state: in a salt it's usually smaller, and in an alloy it also counts how the atoms share the space.", "Our own script averages the atoms' charges, and gives any maximum of the density on a bond between two like atoms of a non-metal or metalloid to those atoms.", "The remaining notes are on the crystal's structure and ground state.", "In a chromate or an alkali metal's vanadate, the gap in r²SCAN can be too wide, as four were by 15 to 23% in our tests."], "values": {"mean_charges_e": {"Rb": 0.91, "Cr": 2.17, "O": -0.88}, "charges_of_unlike_sites_e": {"O1": -0.87, "O2": -0.82, "O3": -0.87, "O4": -1.03, "O5": -0.86, "O6": -0.87, "O7": -0.85}, "mean_basin_volumes_Å3": {"Rb": 26.0, "Cr": 7.4, "O": 18.6}}, "structure": {"cell": {"a": 7.678, "b": 7.616, "c": 15.233, "beta": 116.19}, "sites": [["Rb", "4e", 0.0157, 0.1178, 0.1574], ["Rb", "4e", 0.4393, 0.7278, 0.6376], ["Cr", "4e", 0.1003, 0.1636, 0.4186], ["Cr", "4e", 0.4928, 0.2128, 0.6089], ["O", "4e", 0.0203, 0.7088, 0.5438], ["O", "4e", 0.0326, 0.5036, 0.143], ["O", "4e", 0.1713, 0.2234, 0.8508], ["O", "4e", 0.3083, 0.0816, 0.5205], ["O", "4e", 0.3608, 0.5847, 0.807], ["O", "4e", 0.3953, 0.1521, 0.1557], ["O", "4e", 0.3952, 0.6799, 0.4414]], "relaxed_in": "r²SCAN", "starting_structure": "a measured one from the Crystallography Open Database"}, "ground_state": {"method": "r²SCAN", "program": "our DFT code", "energy_above_hull_meV_per_atom": 0, "magnetic_order": "none"}, "run_times": {"this_property": ["Our DFT code, r²SCAN single point with Bader charges (44 atoms, 60 k-points): 33 s on 16 vCPUs (Intel Xeon)."]}}